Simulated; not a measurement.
{"step": "Ni(acac)2* → Ni(acac)* + acac*", "abbreviations": {"acac": "acetylacetonate, C5H7O2"}, "face": "NiAl(110)", "about": "Part of a network of reactions for the thermal atomic layer deposition of NiAl on itself. The slab was cut from the crystal at rev-vdW-DF2's lattice (a = 2.881 Å), and is 6.2 Å thick, with its lowest 50% of atoms held and Al and Ni outermost. In rev-vdW-DF2 it had the lowest surface energy of 8 endings of 5 low-index faces that aren't polar, each in its smallest cell, at chemical potentials midway between those of the film's equilibria with its two neighbouring solids. In rev-vdW-DF2's tests of this slab with Cl, CO and an adatom, a finer k-mesh than the energies' moved an energy of adsorption by up to 0.02 eV (1.2%), a wider cell (where the site was the same) by 0.01 eV (1.1%), and more held layers by 0.04 eV (2.9%), where the percentages are of those energies' mean size.", "method": "Plane-wave PAW DFT in our DFT code. rev-vdW-DF2 made the structures and vibrations, from starts that learned potentials proposed, and r²SCAN+rVV10, optB88-vdW and RPBE are single points on those structures. optB88-vdW is close kin to rev-vdW-DF2, so their agreement shows little, and RPBE has no dispersion, so it binds large fragments too weakly. A star marks what is adsorbed. Each fragment is alone in its cell on a clean face, where a film that grows is crowded and rough. Energies are electronic, with no zero-point energy unless they say so. The slab is Al56Ni56, with its lowest 56 atoms held, in a cell of 1.64 nm² by 25 Å, with a dipole correction. Its k-mesh is 2×2 shifted for structures and 3×3 for energies, which are extrapolated from a Gaussian smearing of 0.2 eV. Each energy had a search for lower electronic states. rev-vdW-DF2's also tested for a magnet, and the other methods have spin only where it found one. Wavenumbers are with the slab held still, so by the reduced mass the stretch of a bond to one of its atoms is too low, by up to about half where that atom is much the lighter. Reactants and products are each at their lowest found, and apart, from runs that aren't among those timed here. For a metal complex that any cycle doses, a whole silane, H2, O2, O3 and N2O, that is only among the forms in which it lands from the gas. Free molecules and solids were relaxed in rev-vdW-DF2 too, in cells and meshes of their own, and each method has one cutoff for them and the slab. Atoms count as bonded within 1.22 times the sum of their covalent radii plus 0.1 Å, and hollows of different stacking aren't told apart.", "search": "The learned potential PET-MAD began 32 scans, and refined the lowest, which it also tried at 24 other places. Another learned potential climbed from 32 copies of the lowest tops. DFT tried 4 of the lowest paths, and a lower one may exist. Moves between sites and conformers are taken to be faster than the step. One calculator jumped between all these structures, which is the likely cause of any warning on its trajectory's energy.", "known_errors": ["Against 15 barriers of small molecules on Ru, Rh, Ir and NiAl, derived from measurements (three are those of functionals that match molecular beams, one of them RPBE), the mean absolute error was 0.41 eV (46% of the mean size) in rev-vdW-DF2, 0.50 (55%) in r²SCAN+rVV10, 0.35 (39%) in optB88-vdW and 0.16 (18%) in RPBE. On average rev-vdW-DF2 put the 7 from the gas 0.56 eV (77%) too low, the 5 splittings on the surface 0.29 eV (31%) too low and the 3 recombinations 0.28 eV (22%) too high. In rev-vdW-DF2, 29 differences between them of over 0.2 eV (0.87 on average) were 58% off, and 86% had the right sign. So rev-vdW-DF2 missed our pass mark (0.2 eV and 25%, with differences under 50% off and 85% right in sign). RPBE met it. Trends between faces are barely tested. No measured case had a halogen, a precursor or a large ligand, or was on Mo or a silicide.", "In all 26 whole reactions that were checked against tabulated enthalpies (of metal halides, carbonyls and RuO₄), all four methods put the way from the gaseous precursor to the film too far uphill, by a mean 1.6 to 1.9 eV a molecule (47% to 57% of the mean size). Their spread doesn't show this error, and how it's shared among the steps is unknown.", "A random 162 steps were searched again on PET-MAD alone, about three times as hard and from another seed. In rev-vdW-DF2 its top was over 0.1 eV lower (about 14% of a typical barrier) in 24, and that much higher in 11. Only 10 of the lower ones were converged saddles that lead to the products, and those were at most 0.5 eV lower.", "As a test of the program alone, VASP made r²SCAN+rVV10 single points on the same structures for 1099 steps of smaller fragments without spin. Its barriers differed from our DFT code's by a mean 0.004 eV (0.6% of their mean size), and by at most 0.03."], "outcome": "In DFT a rough band between a minimum of the reactants and one of the products showed no saddle above both, so the top is the highest minimum on it.", "top_above_the_reactants_eV": {"rev-vdW-DF2": 0.27, "r²SCAN+rVV10": 0.33, "optB88-vdW": 0.24, "RPBE": 0.38, "range": "0.14 eV, 46% of their mean size (0.09 eV without RPBE)"}, "top_above_the_free_molecule_eV": {"rev-vdW-DF2": -1.5, "r²SCAN+rVV10": -2.02, "optB88-vdW": -1.79, "RPBE": 0.45, "range": "2.47 eV, 172% of their mean size (0.52 eV without RPBE)", "signs": "differ, but only by RPBE's"}, "reaction_energy_eV": {"rev-vdW-DF2": -0.66, "r²SCAN+rVV10": -0.26, "optB88-vdW": -0.64, "RPBE": -0.87, "range": "0.61 eV, 100% of their mean size (0.40 eV without RPBE)", "signs": "agree"}, "rates": {"about": "By transition-state theory, at kT/h over the highest in free energy of the top and the two sides, with no tunnelling, diffusion or count of equivalent paths. Where two fragments meet, a constant is per site, and is to be multiplied by both coverages. The adsorbate's atoms vibrate harmonically on a rigid slab, with imaginary modes and those under 50 cm⁻¹ raised to that, which understates the entropy of what is loosely bound.", "°C": [200, 300, 400], "forward": {"rev-vdW-DF2_zero_point_change_to_the_top_eV": -0.02, "rev-vdW-DF2_prefactor_over_the_top_at_300_°C_per_s": "3.1e+13", "log10_rate_constant_per_s": {"rev-vdW-DF2": [10.7, 11.3, 11.7], "r²SCAN+rVV10": [10.1, 10.8, 11.2], "optB88-vdW": [11.0, 11.5, 11.9], "RPBE": [9.5, 10.3, 10.8], "range": [1.5, 1.2, 1.1], "range_without_RPBE": [0.9, 0.7, 0.7]}}, "backward": {"rev-vdW-DF2_zero_point_change_to_the_top_eV": -0.03, "rev-vdW-DF2_prefactor_over_the_top_at_300_°C_per_s": "9.4e+12", "log10_rate_constant_per_s": {"rev-vdW-DF2": [3.3, 5.0, 6.3], "r²SCAN+rVV10": [6.9, 8.1, 8.9], "optB88-vdW": [3.8, 5.5, 6.6], "RPBE": [-0.2, 2.2, 3.9], "range": [7.1, 5.9, 5.0], "range_without_RPBE": [3.6, 3.1, 2.6]}}, "from_the_gas": {"about": "Of an ideal gas that is trapped at every collision, and then either leaves or takes this step, on 15 sites a nm².", "collisions_per_site_and_s_at_10_Pa": [5000.0, 4600.0, 4200.0], "log10_chance_per_collision": {"rev-vdW-DF2": [0.0, 0.0, 0.0], "r²SCAN+rVV10": [0.0, 0.0, 0.0], "optB88-vdW": [0.0, 0.0, 0.0], "RPBE": [-9.2, -8.2, -7.5], "range": [9.2, 8.2, 7.5], "range_without_RPBE": [0.0, 0.0, 0.0]}}}, "in_rev-vdW-DF2": {"apart": {"Ni(acac)2*": "Ni to 2 Al and 2 Ni; O to 1 Al (×2)", "Ni(acac)*": "Ni to 2 Al and 2 Ni; O to 1 Al", "acac*": "O to 1 Al (×2)"}, "along_the_path": {"before": {"eV_against_the_top_on_the_structures_mesh": 0.0, "parting_Ni1–O15_Å": 1.96, "bonded": "Ni to 1 Ni; O to 1 Al (×2)"}, "top": {"eV_against_the_top_on_the_structures_mesh": 0.0, "parting_Ni1–O15_Å": 1.96, "bonded": "Ni to 1 Ni; O to 1 Al (×2)"}, "after": {"eV_against_the_top_on_the_structures_mesh": -0.98, "parting_Ni1–O15_Å": 3.42, "bonded": "Ni to 2 Al and 2 Ni; O to 1 Al (×3)"}}, "at_the_top": {"bonds_to_the_slab_Å": {"Ni1–Ni(s)": [2.5], "O7–Al(s)": [1.95], "O21–Al(s)": [1.93]}, "own_bonds_Å": {"C2–C6": 1.49, "Ni1–O7": 2.03, "C6–O7": 1.33, "C6–C8": 1.38, "C8–C10": 1.43, "C10–C11": 1.5, "Ni1–O15": 1.96, "C10–O15": 1.27, "C16–C20": 1.49, "Ni1–O21": 2.03, "C20–O21": 1.33, "C20–C22": 1.38, "C22–C24": 1.43, "C24–C25": 1.5, "Ni1–O29": 1.97, "C24–O29": 1.27}, "bader_charge_e": -0.84, "bader_charges_e": {"Ni1": 0.86, "C2": 0.01, "C6": 0.62, "O7": -1.29, "C8": -0.04, "C10": 0.8, "C11": 0.0, "O15": -1.14, "C16": 0.01, "C20": 0.61, "O21": -1.3, "C22": -0.05, "C24": 0.81, "C25": -0.0, "O29": -1.13}, "work_function_eV": {"clean": 4.87, "with_it": 3.69}, "d_band_centre_of_the_bonded_atoms_when_clean_eV": -1.54, "moment_of_the_cell_μB": 1.31, "largest_move_of_a_slab_atom_Å": 0.22, "wavenumbers_cm-1": "7 19 38 43 53 61 67 84 91 96 123 135 135 138 161 176 177 185 194 206 213 255 271 278 301 405 407 410 422 505 511 531 546 610 618 645 653 784 786 901 915 921 925 989 992 995 1000 1007 1007 1008 1010 1161 1165 1232 1237 1334 1337 1340 1342 1349 1356 1400 1401 1402 1407 1417 1418 1423 1425 1473 1485 1553 1565 2868 2872 2933 2938 2967 2968 2986 2996 3041 3042 3042 3047 3095 3104", "structure_Å": "Ni1 0.00 0.00 2.23; C2 -4.03 0.55 3.38; H3 -3.72 1.51 3.80; H4 -4.60 0.78 2.46; H5 -4.67 0.01 4.08; C6 -2.81 -0.24 3.01; O7 -2.00 0.36 2.14; C8 -2.56 -1.49 3.54; H9 -3.32 -1.91 4.18; C10 -1.39 -2.28 3.30; C11 -1.37 -3.70 3.79; H12 -0.64 -3.79 4.62; H13 -2.35 -4.05 4.13; H14 -1.01 -4.36 2.98; O15 -0.34 -1.87 2.73; C16 0.61 4.01 3.35; H17 -0.42 4.00 3.74; H18 1.29 4.48 4.08; H19 0.58 4.63 2.43; C20 1.03 2.63 3.00; O21 0.24 2.01 2.12; C22 2.15 2.03 3.53; H23 2.77 2.65 4.18; C24 2.59 0.69 3.30; C25 3.96 0.30 3.78; H26 4.70 1.07 3.53; H27 3.94 0.19 4.88; H28 4.25 -0.66 3.34; O29 1.89 -0.21 2.74; Ni(s) 0.15 -0.27 -0.25; Al(s) -2.23 0.55 0.22; Al(s) 0.16 2.25 0.20"}}, "notes": ["Whatever has over nine atoms other than H is in a wider cell than the rest. Each energy is taken against its own cell's clean slab."], "run_times": ["a search for a fragment's poses with the learned potential PET-MAD (141 atoms): 1,424 s on 16 vCPUs (AMD EPYC).", "a search for a step's saddles with the learned potential PET-MAD (141 atoms): 4,302 s on 16 vCPUs (AMD EPYC).", "rev-vdW-DF2 search for a saddle and its ends in our DFT code, with the learned potential PET-MAD choosing the steps (141 atoms): 13,123 s on 16 vCPUs (AMD EPYC).", "rev-vdW-DF2 relaxation of a slab in our DFT code (112 atoms): 39 s on 16 vCPUs (AMD EPYC).", "rev-vdW-DF2 single point on a slab in our DFT code, with a search for lower electronic states, 2 runs (112 atoms): 30 to 340 s each on 16 vCPUs (AMD EPYC).", "r²SCAN+rVV10 single point on a slab in our DFT code, with a search for lower electronic states (112 atoms): 181 s on 16 vCPUs (AMD EPYC).", "optB88-vdW single point on a slab in our DFT code, with a search for lower electronic states (112 atoms): 49 s on 16 vCPUs (AMD EPYC).", "RPBE single point on a slab in our DFT code, with a search for lower electronic states (112 atoms): 39 s on 16 vCPUs (AMD EPYC).", "searches for saddles and their ends with a learned potential, and not DFT (141 atoms): 43 s on one shared H100.", "rev-vdW-DF2 single point on a slab in our DFT code, with a search for lower electronic states (141 atoms): 266 s on 32 vCPUs (AMD EPYC).", "r²SCAN+rVV10 single point on a slab in our DFT code, with a search for lower electronic states (141 atoms): 279 s on 32 vCPUs (AMD EPYC).", "optB88-vdW single point on a slab in our DFT code, with a search for lower electronic states (141 atoms): 264 s on 32 vCPUs (AMD EPYC).", "RPBE single point on a slab in our DFT code, with a search for lower electronic states (141 atoms): 201 s on 32 vCPUs (AMD EPYC).", "rev-vdW-DF2 force constants of an adsorbate by finite differences in our DFT code, 5 runs (141 atoms): 1,487 to 2,439 s each on 16 vCPUs (AMD EPYC)."]}